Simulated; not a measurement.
{"formula": "Mn2SiO4", "space_group": "Pnma", "property": "the elastic constants, and the bulk, shear and Young's moduli", "method": {"name": "small strains, starting from the crystal as relaxed in r²SCAN", "program": "VASP 6.6.1", "run_in": "r²SCAN", "as_run": ["VASP strained the relaxed crystal, in r²SCAN."], "in_general": "The cell is strained slightly along each independent direction, its atoms are relaxed, and the elastic constants are read from the stresses, in the ground state's own method and magnetic order. The moduli are Hill's means for a dense polycrystal at 0 K. They say how a perfect crystal gives at first, and nothing of when it yields or breaks. Our DFT code, VASP or ABINIT gives the forces and stresses, and our own scripts fit the constants to them. Outside our DFT code they also relax the atoms, and they correct VASP's stress for its cutoff."}, "notes": ["VASP strained the relaxed crystal, in r²SCAN."], "structure": {"cell": {"a": 10.535, "b": 6.25, "c": 4.893}, "sites": [["Mn", "4a", 0, 0, 0], ["Mn", "4c", 0.2182, 0.25, 0.485], ["Si", "4c", 0.4031, 0.25, 0.9267], ["O", "4c", 0.0473, 0.25, 0.7112], ["O", "4c", 0.4062, 0.25, 0.2579], ["O", "8d", 0.1643, 0.5405, 0.2861]], "relaxed_in": "r²SCAN", "starting_structure": "a measured one from the Crystallography Open Database"}, "values": {"bulk_modulus_in_GPa": 129, "shear_modulus_in_GPa": 51, "Young's_modulus_in_GPa": 135}, "notes_on_the_results": {"notes": ["Elastic constants in GPa (atoms relaxed under strains of about 1%, x along a and y in the plane of a and b): C₁₁ = 162, C₁₂ = 92.2, C₁₃ = 87.2, C₂₂ = 215, C₂₃ = 97.9, C₃₃ = 254, C₄₄ = 50.2, C₅₅ = 52.1, C₆₆ = 40.3.", "A polycrystal, by Hill's mean: bulk modulus 129 GPa, shear modulus 51.1 GPa, Young's modulus 135 GPa, Poisson's ratio 0.33."]}, "run_times": {"this_calculation": ["The learned potential PET-OMat, finite-difference Hessian to precondition DFT's relaxation, 7 runs (28 atoms): 9 to 12 s each on 4 vCPUs (AMD EPYC), summing to 76 s.", "VASP, r²SCAN relaxation in a fixed cell for the elastic constants, 7 runs (28 atoms, 60 k-points, spin-polarised): from 22 min (2 steps) to 1.8 h (4 steps) on 32 vCPUs, summing to 5.0 h.", "Together these used 160 vCPU-hours."]}}